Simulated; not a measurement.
{"formula": "Mg2Pt2Ge", "space_group": "C2/c", "property": "relaxed structure and formation energy", "method": {"name": "r²SCAN", "program": "our DFT code", "known_error": "On alloys and other crystals with few anions or none in our tests, it missed measured formation enthalpies by 0.05 eV per atom and volumes by 1.5% on average. Its competing phases and elements may have used any of our builds. Put on one zero, their energies agreed within 0.13 meV per atom in nine of ten, but about one magnetic run in fifty ended in another state."}, "notes": ["A learned potential took the relaxation's first steps, and DFT finished it. No distortion of lower symmetry was looked for, except any that an order of spins or orbitals brings, so the crystal may be unstable against one.", "The values with spin–orbit coupling rest on a further run, with no atom moved. All the others leave it out. In our tests on six compounds, our DFT code and VASP differed by 0.01 eV per atom on average in the coupling's effect on the formation energy.", "The hull is built from a list of measured and predicted phases of these elements, in the same method. Most of those were relaxed by a learned potential and then loosely by DFT, which in a few left the potential's cell as it was.", "In our tests the cohesive energies of 22 transition metals missed by 0.4 eV per atom on average, and a compound carries its elements' errors in proportion.", "The states at the Fermi level are averaged over about 0.1 eV.", "The formation energy is relative to hcp Mg, fcc Pt and diamond Ge.", "Our list of phases has no other structure of this formula, so none was compared."], "values": {"formation_energy_eV_per_atom": -0.746, "energy_above_hull_meV_per_atom": 9, "cohesive_energy_eV_per_atom": 4.48, "band_gap_eV": 0.0, "states_at_fermi_level_per_eV_per_atom": 0.36, "unenhanced_sommerfeld_coefficient_mJ_per_K2_per_mol_of_atoms": 0.85, "density_g_per_cm3": 9.73, "volume_Å3_per_atom": 17.45, "magnetic_order": "none", "formation_energy_with_spin_orbit_eV_per_atom": -0.722, "band_gap_with_spin_orbit_eV": 0.0, "states_at_fermi_level_with_spin_orbit_per_eV_per_atom": 0.36, "dimensions_of_bonding": 3, "is_polar": false, "nearest_neighbours_Å": {"Pt–Ge": 2.47, "Mg–Pt": 2.78}, "neighbours": {"Mg": "6 Pt at 2.78 to 2.96 Å, 4 Ge at 2.93 to 3.33 Å and 3 Mg (2 at 3.23 and 1 at 3.40 Å)", "Pt": "2 Ge at 2.47 and 2.49 Å, 2 Pt at 2.63 and 2.79 Å and 6 Mg at 2.78 to 2.96 Å", "Ge": "4 Pt (2 at 2.47 and 2 at 2.49 Å) and 6 Mg (2 at 2.93, 2 at 3.16 and 2 at 3.19 Å) [2 more Mg at 3.33 Å]"}, "lowest_mixture_of_other_formulas": [{"formula": "MgPtGe", "space_group": "P-62c", "share_of_atoms": 0.6, "formation_energy_eV_per_atom": -0.65, "structure_is_from": "our own calculations"}, {"formula": "MgPt", "space_group": "P4/mmm", "share_of_atoms": 0.4, "formation_energy_eV_per_atom": -0.912, "structure_is_by_analogy": true}], "energy_above_that_mixture_meV_per_atom": 9}, "structure": {"cell": {"a": 9.552, "b": 5.123, "c": 7.324, "beta": 103.17}, "sites": [["Mg", "8f", 0.158, 0.1341, 0.1566], ["Pt", "8f", 0.1279, 0.3718, 0.494], ["Ge", "4e", 0, 0.6807, 0.25]], "relaxed_in": "r²SCAN", "before_relaxation": {"source": "a calculated one from the Alexandria database", "space_group": "C2/c", "cell": {"a": 9.617, "b": 5.214, "c": 7.299, "beta": 103.82}, "sites": [["Mg", "8f", 0.1578, 0.1332, 0.1547], ["Pt", "8f", 0.1278, 0.373, 0.4922], ["Ge", "4e", 0, 0.6906, 0.25]]}}, "notes_on_the_results": {"notes": ["The relaxed crystal is itself among the listed phases, one built by analogy with a form of Ca₂Pt₂Ge.", "No lower state came from starting with parallel spins."]}, "run_times": {"relaxation_and_ground_state": ["The learned potential PET-MAD, first guess at the structure, which DFT may not use (10 atoms): 14 s on 4 vCPUs (AMD EPYC).", "Our DFT code, r²SCAN single point, 2 runs (10 atoms): 10 s (200 k-points, light settings) and 16 s (60 k-points, spin-polarised) on 4 vCPUs (AMD EPYC).", "Our DFT code, r²SCAN single point, 3 runs (10 atoms): from 7 s (200 k-points, spin-polarised, light settings) to 10 s (576 k-points) on 16 vCPUs (AMD EPYC), summing to 26 s.", "Our DFT code, r²SCAN relaxation (10 atoms, 200 k-points, 7 steps): 12 s on 16 vCPUs (AMD EPYC).", "Our DFT code, r²SCAN single point with band energies (10 atoms, 240 k-points, bands at 369 k-points): 12 s on 16 vCPUs (AMD EPYC).", "Our DFT code, r²SCAN single point with density of states (10 atoms, 108 k-points, 864-point k-mesh for the density of states): 11 s on 16 vCPUs (AMD EPYC).", "Our DFT code, r²SCAN+SOC single point with density of states (10 atoms, 108 k-points, 864-point k-mesh for the density of states): 32 s on 16 vCPUs (AMD EPYC).", "Together these used 27 vCPU-minutes."]}}